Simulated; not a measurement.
{"formula": "MnFeBr4", "space_group": "C2/m", "property": "refractive index and optical absorption", "method": {"name": "r²SCAN+U+rVV10 by independent particles, moved to HSE06's gap, without excitons, local fields, phonons or spin–orbit coupling", "program": "dft", "known_error": "We have no test on magnets, and in our tests on 54 other crystals with direct gaps over 1.2 eV, it missed the refractive index measured below the gap by 3% on average."}, "notes": ["In a magnet one shift for all transitions is crude, and those within an ion's own shell, which colour many such crystals, are missing. Local fields would lower the index and the absorption most for light polarised perpendicular to its layers. In our tests on four layered semiconductors, that index less the one within the layers was 0.2 to 0.6 too high, so a large birefringence may be half the real one, and a small one many times too small or of the wrong sign.", "The onsets share the error of HSE06's gap. In our tests on 44 magnetic insulators of 3d metals, HSE06 missed the measured gap, mostly an edge of absorption, by 0.7 eV on average, and was usually too wide.", "Coordinates of k are in the reciprocal axes of the conventional cell.", "The remaining notes are on the crystal's structure and ground state.", "In our tests on five chlorides and bromides, the gap in r²SCAN with a U was up to 1.5 eV too narrow.", "r²SCAN+U+rVV10 can choose the wrong magnetic order, or give one to a crystal that really has none.", "With a U, an order of the d orbitals can distort a crystal far more than it really does."], "structure": {"cell": {"a": 6.643, "b": 3.791, "c": 12.697, "beta": 100.35}, "sites": [["Mn", "2a", 0, 0, 0], ["Fe", "2d", 0, 0.5, 0.5], ["Br", "4i", 0.206, 0, 0.6182], ["Br", "4i", 0.3751, 0, 0.1231]], "relaxed_in": "r²SCAN+U+rVV10 (U = 1.7 eV on Mn and 2.5 eV on Fe)", "starting_structure": "a calculated one, made by putting other elements into a structure from the Materials Project or the Crystallography Open Database and relaxing it with the learned potential PET-OMat"}, "values": {"refractive_index_at_long_wavelengths": 1.97, "electronic_permittivity": 3.88, "refractive_index_at_589_nm": 2.02, "refractive_index_at_589_nm_by_polarisation": {"perpendicular to the ab plane": 1.98, "along a": 2.03, "along b": 2.05}, "birefringence_at_long_wavelengths": 0.065, "birefringence_at_589_nm": 0.074, "abbe_number": 27, "onset_of_direct_absorption_at_1_per_μm_eV": 3.63, "onset_above_band_gap_eV": 0.45, "onset_of_direct_absorption_at_10_per_μm_eV": 5.23, "direct_absorption_at_589_nm_per_μm": 0, "efficiency_of_an_ideal_solar_cell_0.5_μm_thick_by_direct_absorption_percent": 0.7}, "ground_state": {"method": "r²SCAN+U+rVV10", "program": "dft", "energy_above_hull_meV_per_atom": 2, "magnetic_order": "ferrimagnetic"}, "notes_on_the_results": {"notes": ["Every transition is moved up by 0.75 eV, which makes the least direct gap 3.31 eV, as in HSE06. The band gap in HSE06 is 3.19 eV, and without phonons nothing is absorbed between the two.", "The transition across r²SCAN+U+rVV10's least direct gap, at the zone-boundary point k = (1, 0, −0.5), is forbidden or nearly so: its Kane energy 2|p|²/m is under 0.01 eV. The first transition at that point whose mean Kane energy is 1 eV or more lies 1.91 eV higher.", "Direct absorption that is under 1 per μm, but can still matter in a thick piece, begins at the least direct gap of 3.31 eV.", "Some polarisation reaches 1 per μm at 3.54 eV, and each has done so by 4.06 eV. But they don't all reach it at once until 4.22 eV.", "Up to 10 eV, the mean ε₂, smoothed by 0.1 eV, has peaks of 7.1 at 7.7 eV and 5.9 at 9.4 eV.", "Sunlight (AM1.5G) offers 1.1 mA/cm² above the band gap of 3.19 eV, of which a film 500 nm thick on a mirror, with no reflection at its front, absorbs 0.3 by direct transitions. With only the radiative loss of a perfect absorber with that gap, a film's efficiency would be 0.7%.", "The remaining notes are on the crystal's structure and ground state.", "The crystal's structure is within 0.1 Å of space group R-3m.", "The crystal's relaxation began in space group R-3m with 6 atoms in the primitive cell, and didn't keep that symmetry."]}, "run_times": {"this_property": ["HSE06 single point with band energies (6 atoms, 60 k-points, bands at 5 k-points, spin-polarised): 26 s on 16 vCPUs (AMD EPYC).", "r²SCAN+U+rVV10 single point with independent-particle optics (6 atoms, 240 k-points, 60-point k-mesh for the optics, 69 bands, k·p interpolation between the k-points, spin-polarised): 22 s on 16 vCPUs (AMD EPYC).", "r²SCAN+U+rVV10 single point with independent-particle optics (6 atoms, 240 k-points, 1 k-point for the optics, 23 empty bands, spin-polarised): 21 s on 16 vCPUs (AMD EPYC).", "Together these used 18 vCPU-minutes."]}}